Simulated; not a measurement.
{"formula": "MnV(PO4)2", "space_group": "P1", "property": "band gap", "method": {"name": "HSE06, without phonons or spin–orbit coupling", "program": "dft", "known_error": "In our tests on 44 magnetic insulators of 3d metals, HSE06 missed the measured gap, mostly an edge of absorption, by 0.7 eV on average, and was usually too wide."}, "notes": ["Whether the gap is direct is judged in the zone of the magnetic cell, which is twice as large as the crystal's primitive cell and folds its bands.", "HSE06 can hold up moments and open a false gap in a compound that is really a metal, as many with one d electron or a mixed valence are.", "The remaining notes are on the crystal's structure and ground state.", "r²SCAN+U can choose the wrong magnetic order, or give one to a crystal that really has none.", "With a U, an order of the d orbitals can distort a crystal far more than it really does."], "caution": "The crystal's structure or ground state is in some doubt; see the notes after the results.", "structure": {"cell": {"a": 8.428, "b": 8.505, "c": 8.506, "alpha": 119.11, "beta": 119.5, "gamma": 90.43}, "sites": [["Mn", "1a", 0, 0, 0], ["Mn", "1a", 0.1381, 0.8585, 0.709], ["Mn", "1a", 0.6389, 0.3547, 0.7112], ["V", "1a", 0.2806, 0.7132, 0.4281], ["V", "1a", 0.493, 0.498, 0.0001], ["V", "1a", 0.7826, 0.2096, 0.4199], ["P", "1a", 0.0924, 0.3145, 0.9199], ["P", "1a", 0.1843, 0.3988, 0.5073], ["P", "1a", 0.3864, 0.8953, 0.209], ["P", "1a", 0.6006, 0.1046, 0.9203], ["P", "1a", 0.6793, 0.6002, 0.4946], ["P", "1a", 0.8859, 0.8143, 0.2068], ["O", "1a", 0.0185, 0.3508, 0.5254], ["O", "1a", 0.0515, 0.8054, 0.3903], ["O", "1a", 0.0855, 0.1218, 0.8971], ["O", "1a", 0.1239, 0.4747, 0.1281], ["O", "1a", 0.1614, 0.2448, 0.3032], ["O", "1a", 0.1896, 0.5917, 0.5348], ["O", "1a", 0.2214, 0.9062, 0.0259], ["O", "1a", 0.2526, 0.3512, 0.8913], ["O", "1a", 0.3326, 0.8682, 0.3409], ["O", "1a", 0.3798, 0.4274, 0.7011], ["O", "1a", 0.4069, 0.9432, 0.7503], ["O", "1a", 0.4499, 0.7336, 0.0938], ["O", "1a", 0.5211, 0.6605, 0.5206], ["O", "1a", 0.5518, 0.0889, 0.3758], ["O", "1a", 0.5783, 0.2707, 0.8893], ["O", "1a", 0.6255, 0.5278, 0.2626], ["O", "1a", 0.6459, 0.1709, 0.1458], ["O", "1a", 0.6981, 0.4347, 0.5264], ["O", "1a", 0.7236, 0.6194, 0.0391], ["O", "1a", 0.7608, 0.0488, 0.8953], ["O", "1a", 0.8204, 0.9732, 0.3227], ["O", "1a", 0.8717, 0.7573, 0.6534], ["O", "1a", 0.8951, 0.2849, 0.7273], ["O", "1a", 0.9398, 0.8454, 0.076]], "relaxed_in": "r²SCAN+U (U = 1.7 eV on Mn and 1 eV on V)", "starting_structure": "a calculated one from the Materials Project"}, "values": {"band_gap_eV": 1.85, "gap_type": "direct", "least_direct_gap_eV": 1.85, "sizes_of_the_largest_moments_within_atomic_spheres_μB": {"Mn": 4.34, "V": 1.51}}, "ground_state": {"method": "r²SCAN+U", "program": "dft", "energy_above_hull_meV_per_atom": 17, "band_gap_eV": 0.52, "magnetic_order": "antiferromagnetic", "kind_of_order_is_decided_in_this_method": false}, "notes_on_the_results": {"notes": ["The remaining notes are on the crystal's structure and ground state.", "The crystal's relaxation began in space group R3 with 36 atoms in the primitive cell, and didn't keep that symmetry.", "The magnetic order is undecided, since the lowest states are too close to rank with confidence."]}, "run_times": {"this_property": ["HSE06 single point with band energies (72 atoms, 6 k-points, bands at 6 k-points, spin-polarised): 5.6 min on 32 vCPUs (AMD EPYC)."]}}